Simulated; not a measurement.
{"property": "capture of carriers at a defect's level", "host": "silicon", "formula": "Si", "space_group": "Fd-3m", "defect": "Sn on a site of Si next to an interstitial F", "symbol": "Sn_Si–F_i", "level": "(0/-1)", "method": "Every value is calculated by DFT, and not measured, in our plane-wave PAW DFT code. Each is under its method's name: the screened hybrid HSE06; DD-r²SCAN, which is r²SCAN with a share of 1/ε∞ = 0.089 of unscreened exact exchange; the middle-range hybrid HISS; or plain r²SCAN, whose gap is too narrow. The cell has 216 sites, on r²SCAN's lattice, with a shifted 2×2×2 k-mesh and smooth cutoffs centred on 510 eV (HSE06 and HISS) and 570 eV (DD-r²SCAN and r²SCAN). Each charge's start came from a search of many sites, shapes and spins in r²SCAN and HSE06, on an earlier build. HSE06 relaxed those starts. To find two states that a downhill path joins, one charge's structure is then given the other charge and relaxed. Each method relaxed both states at those spins, and followed each along the line through the minima, with closed shells kept unpolarised. Lower electronic states were searched for at both minima's structures, and not at the other points. The points take a looser SCF tolerance than the default, which moved a test's energy by under 0.2 meV. Where the carrier leaves its orbital on the defect, the difference of the two curves is extended as a straight line. Levels have Kumagai and Oba's correction (Phys. Rev. B 89, 195205), and count from that method's own band edges. Cross-sections follow Alkauskas, Yan and Van de Walle (Phys. Rev. B 90, 075202), on each method's anharmonic curves. All take HSE06's electron–phonon coupling with the bands within 26 meV of the edge, uncorrected for the cell's charge, and a point charge's Sommerfeld factor at HSE06's harmonic mean mass. That analysis is by our own code. There is no spin–orbit coupling, dispersion term, vibrational entropy or narrowing of the gap by vibrations.", "lab_check": {"result": "This kind missed most of the marks that were set before it was compared with measurements. Only its levels passed. The figures are HSE06's, mostly for Si, Ge and GaN, and no gate oxide or silicon nitride was checked.", "levels": "Passed in HSE06 and DD-r²SCAN, and missed in the other two. 55 of 57 were found, and missed by 0.13 eV on average (10% of the gap), and by up to 0.67. DD-r²SCAN's missed by 0.13, HISS's by 0.18 and r²SCAN's by 0.28. Differences within a host missed by 0.14 eV, which is 90% of their mean size, though those over 0.2 eV had the right sign in 93% of pairs. The only three in oxides (Ga₂O₃ and ZnO) were all about 0.4 eV too shallow (34 to 71% of their depth). HSE06's gaps of GaN and AlN are 8% too narrow, and the other hybrids' 5 to 16% too wide. Oxides' gaps may be further off.", "relaxation_energies": "Missed. 20 were too large by 0.17 eV on average (53% of the measured mean), as an offset and not a factor, and the other hybrids' were larger still. In GaN about 0.07 eV of that comes from how the measured ones are defined. Changes within a host were good to 28%, and those over 0.1 eV had the right sign in 96% of pairs. Ten phonon energies were 37% too low, largely as they leave out the ions beyond the cell.", "light": "Missed. All 16 energies were too low, by 0.45 eV on average (17%; DD-r²SCAN's missed by 12% and HISS's by 11%) and by up to 1.3 in ZnO, though changes over 0.2 eV within a host all had the right sign. Ten widths in GaN were within 11% on average, but their order was unreliable.", "cross_sections": "Missed badly. 30 of 44 got a value. The 16 that release under three times their relaxation energy were off by a median factor of 10, and by up to 10⁵. The other 14 were off by a median factor of about 6,000, and by up to 10¹⁰ or more, nearly all too low, as were all 7 at attractive centres.", "barriers": "Missed. The cross-sections' own had a value for only 11, which missed by 0.02 eV on average, or as much as their size. Of the 16 classical barriers on the curves, 8 were under 0.1 eV, and the rest were 0.12 to 2.3 eV. So a high barrier or a small cross-section here doesn't show that the real capture is slow."}, "known_error": "A random sample, of 69 levels of 25 defects, was repeated in HSE06 in a cell about twice as large, at one k-point. In gaps over 2 eV the levels moved by 0.3% of the gap on average, the relaxation energies by 1.5% of their mean and the barriers by 5% of theirs. In narrower gaps those were 1.3%, 7% and 27%, the last mostly in a few cases. Cross-sections typically moved under twofold, but at worst by over 10⁵ (in Ge). By the later, fuller set of those repeats, about one in nine distances between the minima, and one in seven Huang–Rhys factors, moved by 10% or more. Searching 26 crossings in all coordinates changed their barriers by about 20% of their mean, and lowered 5 by over 0.1 eV. In a small cell, VASP's HSE06 repeated 172 sums of the two relaxation energies to 0.3% of their mean in the wider gaps, and to 0.5% in the narrower. In one more it ended in another electronic state, and was 55% higher. A barrier that rests on an extended curve is rough. Searching 61 defects again, with three times the random moves, found a lower state at 7 of their 183 stable charges (4%).", "definitions": "Q is the mass-weighted distance along the straight line from the higher charge's minimum (x = 0) to the lower's (x = 1). A charge's relaxation energy is its energy at the other's structure above its own minimum. Its phonon energy is from the cell's curvature along Q about that minimum, and its Huang–Rhys factor counts the phonons in its relaxation. A barrier on the curves is the least classical energy at which the two states meet, with the carrier at its band's edge. Tunnelling or a crossing off the line can make a real activation energy far lower, and a repulsive centre's field adds to it. Marcus's is (released − λ)²/4λ, for the mean relaxation energy λ, where the two are within twofold. A capture is inverted if it releases more than the final charge's relaxation energy. Light's energies are vertical ones, between the level and that band's edge. They're given where they lie in the gap and both charges keep the carrier on the defect, and don't show that it glows. A width is at half height, for a Gaussian. It takes one vibration along the line for all those in the cell, and so is narrower than they would give wherever soft and stiff ones both take part. A cross-section is for direct capture by many phonons alone, into one final structure, and is the coefficient over √(3kT/m), with the density-of-states mass. It leaves out capture through excited or hydrogen-like states, other vibrations, Auger capture and light, so a real one can be far larger. The carrier is taken to be in its band, though many oxides trap holes by themselves. A host's atom between the sites, with an empty site beside it, has sometimes just swung aside by about 1 Å, with its bonds whole. A small v is a vacancy.", "notes_with_values_in_HSE06_unless_they_name_another_method": ["Some of these results are doubtful; see the notes after them."], "band_gap_eV": {"HSE06": 1.14, "DD-r²SCAN": 1.15, "HISS": 1.42, "r²SCAN": 0.77}, "level_above_valence_band_eV": {"HSE06": 0.27, "DD-r²SCAN": 0.28, "HISS": 0.41, "r²SCAN": 0.11}, "distance_between_the_minima_u½Å": {"HSE06": 1.56, "DD-r²SCAN": 1.48, "HISS": 1.73, "r²SCAN": 1.24}, "longest_move_of_an_atom_Å": {"HSE06": 0.11, "DD-r²SCAN": 0.1, "HISS": 0.13, "r²SCAN": 0.08}, "states": [{"charge": 0, "net_spin_μB": 1, "structure_in_HSE06": "One F lies between the sites, with 1 Si at 1.72 Å. One Sn lies on a 4-fold site of Si, with 4 Si at 2.54 to 2.79 Å. Those two atoms are 4.51 Å apart.", "relaxation_is_a_rough_one_from_an_extended_curve_in": "r²SCAN", "relaxation_energy_eV": {"HSE06": 0.16, "DD-r²SCAN": 0.14, "HISS": 0.22}, "phonon_energy_meV": {"HSE06": 25, "DD-r²SCAN": 24, "HISS": 25, "r²SCAN": 24}, "Huang_Rhys_factor": {"HSE06": 6.6, "DD-r²SCAN": 5.9, "HISS": 8.7, "r²SCAN": 2.6}}, {"charge": -1, "net_spin_μB": 0, "structure_in_HSE06": "One F lies between the sites, with 1 Si at 1.82 Å. One Sn lies on a 4-fold site of Si, with 4 Si at 2.54 to 2.61 Å. Those two atoms are 4.43 Å apart.", "relaxation_energy_eV": {"HSE06": 0.19, "DD-r²SCAN": 0.18, "HISS": 0.25, "r²SCAN": 0.13}, "phonon_energy_meV": {"HSE06": 26, "DD-r²SCAN": 27, "HISS": 27, "r²SCAN": 27}, "Huang_Rhys_factor": {"HSE06": 7.3, "DD-r²SCAN": 6.7, "HISS": 9.1, "r²SCAN": 4.9}}], "electron_capture": {"reaction": "Sn_Si–F_i(0) + e⁻ → Sn_Si–F_i(-1)", "centre": "neutral", "energy_released_eV": {"HSE06": 0.87, "DD-r²SCAN": 0.87, "HISS": 1.01, "r²SCAN": 0.66}, "barrier_rests_on_an_extended_curve_in": "DD-r²SCAN", "barrier_on_the_curves_eV": {"HSE06": 0.74, "DD-r²SCAN": 0.78, "HISS": 0.81, "r²SCAN": 0.52}, "Marcus's_barrier_eV": {"HSE06": 0.68, "DD-r²SCAN": 0.78, "HISS": 0.64}, "emitted_light_eV": {"HSE06": 0.68, "DD-r²SCAN": 0.69, "HISS": 0.76, "r²SCAN": 0.53}, "its_width_at_0_K_eV": {"HSE06": 0.17, "DD-r²SCAN": 0.16, "HISS": 0.19, "r²SCAN": 0.15}, "absorbed_light_that_frees_the_carrier_eV": {"HSE06": 1.03, "DD-r²SCAN": 1.01, "HISS": 1.23}, "doubts_on_the_cross_section": "In HSE06 the capture releases over three times its relaxation energy, where one vibration gives far too little, and other routes usually take over.", "direct_multiphonon_cross_section_at_300_K_cm²": {"HSE06": 2.4e-22, "DD-r²SCAN": 9.8e-23, "HISS": 6.9e-23, "r²SCAN": 1.5e-20}, "its_range_among_the_hybrids_in_decades": 0.5, "in_HSE06": {"coupling_eV_per_u½Å": 0.0084, "coupling_taken_at": "Sn_Si–F_i(-1)", "Sommerfeld_factor_at_300_K": 1.0, "coefficient_at_300_K_cm³_per_s": 5.1e-15, "cross_section_cm²": {"150 K": 2.4e-24, "450 K": 6e-21}, "its_activation_energy_near_300_K_eV": 0.2}}, "hole_capture": {"reaction": "Sn_Si–F_i(-1) + h⁺ → Sn_Si–F_i(0)", "centre": "attractive", "energy_released_eV": {"HSE06": 0.27, "DD-r²SCAN": 0.28, "HISS": 0.41, "r²SCAN": 0.11}, "barrier_rests_on_an_extended_curve_in": "HSE06, DD-r²SCAN, HISS and r²SCAN", "barrier_on_the_curves_eV": {"HSE06": 0.02, "DD-r²SCAN": 0.05, "HISS": 0.06, "r²SCAN": 0.02}, "Marcus's_barrier_eV": {"HSE06": 0.01, "DD-r²SCAN": 0.02, "HISS": 0.04}, "emitted_light_eV": {"HSE06": 0.11, "DD-r²SCAN": 0.14, "HISS": 0.2}, "absorbed_light_that_frees_the_carrier_eV": {"HSE06": 0.46, "DD-r²SCAN": 0.46, "HISS": 0.66, "r²SCAN": 0.25}, "doubts_on_the_cross_section": "A value over 7.5e-14 cm² passes what s-wave scattering allows at 300 K, so it only shows that the capture is very fast.", "direct_multiphonon_cross_section_at_300_K_cm²": {"HSE06": 3e-13, "DD-r²SCAN": 1.7e-13, "HISS": 1.2e-13, "r²SCAN": 4.1e-13}, "its_range_among_the_hybrids_in_decades": 0.4, "in_HSE06": {"coupling_eV_per_u½Å": 0.044, "coupling_taken_at": "Sn_Si–F_i(0)", "Sommerfeld_factor_at_300_K": 6.9, "coefficient_at_300_K_cm³_per_s": 4.7e-06, "cross_section_cm²": {"150 K": 4.6e-13, "450 K": 2.2e-13}, "its_activation_energy_near_300_K_eV": -0.02}}, "agreement_between_methods": {"the_level_lies": {"in the gap's lower half": "HSE06, DD-r²SCAN, HISS and r²SCAN"}, "the_lower_barrier_on_the_curves_is": {"the hole's": "HSE06, DD-r²SCAN, HISS and r²SCAN"}, "the_electron's_capture_is": {"inverted": "HSE06, DD-r²SCAN, HISS and r²SCAN"}, "the_hole's_capture_is": {"inverted": "HSE06, DD-r²SCAN, HISS and r²SCAN"}, "range_of_λ_among_the_hybrids_as_percent_of_its_mean": 38}, "atoms_in_HSE06": {"orbital_that_takes_the_carrier": "By Löwdin's projections at x = 0.5 and one k-point, which can make like atoms differ, it has 26% on Sn1 (mostly p) and 9% on Si1 (mostly p), and 12% on the half of the atoms that is furthest from the defect.", "bonds_and_near_distances_that_change_most_Å_from_0_to_-1": ["Si1–Sn1 2.789 → 2.610", "Si1–F1 1.717 → 1.820", "Si8–Si2 2.398 → 2.373", "Si9–Si3 2.398 → 2.373", "Si10–Si4 2.398 → 2.373", "Si6–Si13 2.356 → 2.337"], "columns": "atom | place at x = 0, in Å from the defect's middle | move to x = 1, in Å | moments at x = 0 and 1, in μB", "nearest_atoms": ["Sn1 | 1.30 1.30 -1.30 | -0.06 -0.06 0.06 | 0.27 0.00", "F1 | -1.30 -1.30 1.30 | -0.02 -0.02 0.02 | 0.03 0.00", "Si1 | -0.31 -0.31 0.31 | 0.04 0.04 -0.04 | 0.13 0.00", "Si2 | -2.79 -2.79 0.00 | 0.00 0.00 0.01 | 0.02 0.00", "Si3 | -2.79 0.00 2.79 | 0.00 -0.01 0.00 | 0.02 0.00", "Si4 | 0.00 -2.79 2.79 | -0.01 0.00 0.00 | 0.02 0.00", "Si5 | 2.77 2.77 0.16 | -0.01 -0.01 -0.06 | 0.03 0.00", "Si6 | 2.77 -0.16 -2.77 | -0.01 0.06 0.01 | 0.03 0.00", "Si7 | -0.16 2.77 -2.77 | 0.06 -0.01 0.01 | 0.03 0.00", "Si8 | -1.44 -1.44 -1.45 | -0.01 -0.01 0.04 | 0.04 0.00", "Si9 | -1.44 1.45 1.44 | -0.01 -0.04 0.01 | 0.04 0.00", "Si10 | 1.45 -1.44 1.44 | -0.04 -0.01 0.01 | 0.04 0.00", "Si11 | -1.39 -4.13 1.39 | 0.00 0.00 0.00 | 0.00 0.00", "Si12 | -4.13 -1.39 1.39 | 0.00 0.00 0.00 | 0.00 0.00", "Si13 | 4.06 1.32 -4.06 | 0.01 0.00 -0.01 | 0.03 0.00"]}, "curves_in_HSE06": {"columns": "x | Q in u½Å | the cell's energy in eV above its own minimum, of Sn_Si–F_i(0) | of Sn_Si–F_i(-1). Brackets mark a point that the curve leaves out, as one charge's electrons are changing their state there or before it, and a dash one that wasn't obtained.", "points": ["-3.22 | -5.04 | 2.655 | (3.801)", "-2.51 | -3.92 | 1.445 | 2.487", "-1.75 | -2.73 | 0.636 | 1.469", "-0.90 | -1.41 | 0.156 | 0.693", "0.00 | 0.00 | 0.000 | 0.193", "0.25 | 0.39 | 0.011 | 0.110", "0.50 | 0.78 | 0.042 | 0.049", "0.75 | 1.17 | 0.093 | 0.013", "1.00 | 1.56 | 0.162 | 0.000", "1.84 | 2.88 | (0.428) | 0.154", "2.64 | 4.12 | – | 0.638", "3.34 | 5.22 | – | 1.448", "4.00 | 6.25 | – | 2.658"]}, "host_crystal": {"primitive_cell_Å": ["0.0000 2.7221 -2.7221", "-2.7221 -2.7221 0.0000", "0.0000 2.7221 2.7221"], "supercell_matrix": [[-3, -6, -3], [-3, 0, 3], [-3, 0, -3]], "nearest_image_Å": 16.3, "means_over_directions_in_HSE06": {"optical_permittivity": 11.22, "static_permittivity": 11.2}, "masses_of_one_band_and_valley_in_HSE06": {"electron": {"density_of_states": 0.32, "harmonic_mean": 0.26}, "hole": {"density_of_states": 0.57, "harmonic_mean": 0.22}}}, "notes_on_the_results": {"notes_with_values_in_HSE06_unless_they_name_another_method": ["This Sn_Si–F_i(0) lies 0.12 eV above the lowest that was found at that charge, and so is metastable. The level between the two charges' lowest states is at 0.39 eV from the valence band's edge.", "Sn_Si–F_i(0) is never the lowest charge (a negative U), by at least 0.32 eV: +1 and -1 are equal at 0.71 eV from the valence band's edge."]}, "run_times": ["HSE06 relaxation and search for lower electronic states in our DFT code, 4 runs (217 atoms): 43 to 95 s each on one H100.", "HSE06 in our DFT code: both charges' relaxations, the points of both curves, and the searches for lower electronic states (217 atoms): 538 s on one H100.", "HSE06 relaxation of the perfect supercell, and band edges in the primitive cell, in our DFT code (216 atoms): 22 s on one H200.", "HSE06 electron–phonon couplings with the band edges in our DFT code (217 atoms): 615 s on one H100.", "DD-r²SCAN in our DFT code: both charges' relaxations, the points of both curves, and the searches for lower electronic states (217 atoms): 973 s on one H100.", "DD-r²SCAN relaxation of the perfect supercell, and band edges in the primitive cell, in our DFT code (216 atoms): 26 s on one H200.", "HISS in our DFT code: both charges' relaxations, the points of both curves, and the searches for lower electronic states (217 atoms): 526 s on one H100.", "HISS relaxation of the perfect supercell, and band edges in the primitive cell, in our DFT code (216 atoms): 36 s on one H200.", "r²SCAN in our DFT code: both charges' relaxations, the points of both curves, and the searches for lower electronic states (217 atoms): 5,451 s on 32 vCPUs (AMD EPYC 9755).", "r²SCAN relaxation of the perfect supercell, and band edges in the primitive cell, in our DFT code (216 atoms): 57 s on 32 vCPUs (AMD EPYC)."]}